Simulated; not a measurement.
{"formula": "Ba2Ca2Rh", "space_group": "C2/m", "property": "relaxed structure and formation energy", "method": {"name": "r²SCAN+rVV10", "program": "dft", "known_error": "On crystals of molecules or chains in our tests, it missed measured formation enthalpies by 0.07 eV per atom and volumes by 3% on average. Its competing phases and elements may have used any of our builds. Put on one zero, their energies agreed within 0.13 meV per atom in nine of ten, but about one magnetic run in fifty ended in another state."}, "notes": ["The hull is built from a list of measured and predicted phases of these elements, in the same method. Most of those were relaxed by a learned potential and then loosely by DFT, which in a few left the potential's cell as it was.", "In our tests the cohesive energies of 22 transition metals missed by 0.4 eV per atom on average, and a compound carries its elements' errors in proportion.", "The states at the Fermi level are averaged over about 0.1 eV.", "A label such as Ba1 counts that element's sites, in the structure's order.", "The formation energy is relative to bcc Ba, fcc Ca and fcc Rh.", "Our list of phases has no other structure of this formula, so none was compared."], "caution": "Some of these results are doubtful; see the notes after them.", "values": {"formation_energy_eV_per_atom": -0.169, "energy_above_hull_meV_per_atom": 44, "cohesive_energy_eV_per_atom": 3.11, "band_gap_eV": 0.0, "states_at_fermi_level_per_eV_per_atom": 0.66, "unenhanced_sommerfeld_coefficient_mJ_per_K2_per_mol_of_atoms": 1.56, "density_g_per_cm3": 3.6, "volume_Å3_per_atom": 42.21, "magnetic_order": "ferromagnetic", "kind_of_order_is_decided_in_this_method": false, "net_moment_μB_per_formula_unit": 0.22, "dimensions_of_bonding": 1, "is_polar": false, "nearest_neighbours_Å": {"Ca–Rh": 2.8, "Ba–Rh": 2.87}, "neighbours": {"Ba1": "1 Rh at 2.87 Å", "Ba2": "2 Rh at 3.02 Å (94° apart)", "Ca1": "1 Rh at 2.80 Å", "Ca2": "2 Rh at 2.84 Å (103° apart)", "Rh": "3 Ca (1 at 2.80 and 2 at 2.84 Å) and 3 Ba (1 at 2.87 and 2 at 3.02 Å)"}, "shortest_distances_of_other_pairs_Å": {"Ca–Ca": 3.8, "Ba–Ca": 3.81}, "lowest_mixture_of_other_formulas": [{"formula": "Ca3Rh", "space_group": "Pnma", "share_of_atoms": 0.533, "formation_energy_eV_per_atom": -0.278, "structure_is_by_analogy": true}, {"formula": "Ba6Rh", "space_group": "Pnma", "share_of_atoms": 0.467, "formation_energy_eV_per_atom": -0.14, "structure_is_from": "Alexandria"}], "energy_above_that_mixture_meV_per_atom": 44}, "structure": {"cell": {"a": 27.108, "b": 4.44, "c": 7.032, "beta": 94.01}, "sites": [["Ba", "4i", 0.0531, 0, 0.2787], ["Ba", "4i", 0.3161, 0, 0.5581], ["Ca", "4i", 0.1887, 0, -0.0684], ["Ca", "4i", 0.4206, 0, 0.2221], ["Rh", "4i", 0.1237, 0, 0.6034]], "relaxed_in": "r²SCAN+rVV10", "before_relaxation": {"source": "a calculated one from the Alexandria database", "space_group": "C2/m", "cell": {"a": 27.973, "b": 4.482, "c": 7.075, "beta": 100.18}, "sites": [["Ba", "4i", 0.0531, 0, 0.2881], ["Ba", "4i", 0.3162, 0, 0.4803], ["Ca", "4i", 0.1869, 0, 0.0036], ["Ca", "4i", 0.4225, 0, 0.2012], ["Rh", "4i", 0.1227, 0, 0.6595]]}}, "notes_on_the_results": {"notes": ["DFT reaches this structure both by itself and after a learned potential has taken the relaxation's first steps. No distortion of lower symmetry was looked for, except any that an order of spins or orbitals brings, so the crystal may be unstable against one.", "The crystal's relaxation moved far from the starting structure.", "The strongest bonds, judged by their lengths, form chains, and the shortest contact between those is Ca–Ca at 4.06 Å.", "The magnetic order is undecided, since no order with opposed spins was tried. DFT often gives a metal weak moments that the real one lacks, so this one's may not be real.", "The Ca–Ca contact of 4.06 Å isn't counted as a bond, but is at most 5% longer than the bonds in Ca metal, so the crystal's bonding may well be three-dimensional after all."]}, "run_times": {"relaxation_and_ground_state": ["The learned potential PET-MAD, first guess at the structure, which DFT may not use (10 atoms): 11 s on 4 vCPUs (AMD EPYC).", "r²SCAN+rVV10 single point, 3 runs (10 atoms): from 12 s (80 k-points, light settings) to 42 s (25 k-points, spin-polarised) on 4 vCPUs (AMD EPYC), summing to 88 s.", "r²SCAN+rVV10 single point, 2 runs (10 atoms, 80 k-points, spin-polarised, light settings): 17 to 19 s each on 16 vCPUs (AMD EPYC).", "r²SCAN+rVV10 relaxation, 6 runs (10 atoms): from 20 s (100 k-points, 6 steps) to 3.3 min (288 k-points, spin-polarised, 2 steps) on 16 vCPUs, summing to 8.1 min.", "r²SCAN+rVV10 single point with band energies (10 atoms, 288 k-points, bands at 146 k-points, spin-polarised): 3.2 min on 16 vCPUs (Intel Xeon).", "Together these used 3.3 vCPU-hours."]}}